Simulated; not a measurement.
{"formula": "HfZrO4", "space_group": "P-4m2", "property": "doping limits", "method": {"name": "r²SCAN supercells of the charged native defects, at one k-point, corrected for their size, and set against HSE06's band edges", "program": "VASP 6.6.1, with our DFT code for the band edges and the permittivity, and pydefect 0.10.1 for the correction", "known_error": "Where two crystals' limits differed by 0.75 eV or more, the one with the lower value had reached the higher measured carrier density in 26 of 26 p-type pairs, mostly against three oxides, and 36 of 47 n-type ones, and in wide gaps the limits can be too hopeful by 0.7 eV or more."}, "notes": ["The limits are from vacancies of Hf, Zr and O; interstitial Hf, Zr and O; the antisites O on Hf, O on Zr, Hf on O and Zr on O. Net charges are in brackets, with any spin. With its electrons paired, each is taken at its usual charges, or, if it has none, at growing charges of both signs, up to one that is too great for it, and beyond 4 only as far as its ions' full charges lead. Unpaired electrons are tried where one of those states has a level for them. A listed state needn't be the defect's stable one anywhere in the gap, and at a high charge may include carriers that the host traps beside it. The supercell has 60 atoms, and its images lie 9.6 Å apart. There, at one mean-value k-point, away from Γ, VASP relaxed 77 defect structures with PBEsol, and then, with r²SCAN, each defect's best at each charge that it held. A relaxation stops, often at its first step in the second functional, once it is predicted to gain under 4 meV more in the first or 8 meV in the second, and that gain is counted. One that runs out of steps may have up to 50 meV left. The size correction (after Kumagai and Oba) uses a static permittivity of 17 to 104 by axis.", "A limit is the Fermi level at which the first of these native defects costs nothing, and says nothing of whether a dopant dissolves or is shallow.", "The remaining notes are on the crystal's structure and ground state.", "The gap in r²SCAN is typically 20 to 30% too narrow, by our tests."], "values": {"host_band_gap_eV": 5.96, "p_type_limit_above_valence_band_eV": 1.91, "n_type_limit_below_conduction_band_eV": null, "growth_for_these_limits": "the best for each doping"}, "structure": {"cell": {"a": 3.589, "c": 5.215}, "sites": [["Hf", "1a", 0, 0, 0], ["Zr", "1c", 0.5, 0.5, 0.5], ["O", "2g", 0, 0.5, 0.1951], ["O", "2g", 0, 0.5, 0.6979]], "relaxed_in": "r²SCAN", "starting_structure": "an ordered model of a disordered alloy, made by putting other elements into a structure from the Materials Project or the Crystallography Open Database and relaxing it with the learned potential PET-OMat"}, "ground_state": {"method": "r²SCAN", "program": "our DFT code", "energy_above_hull_meV_per_atom": 38, "magnetic_order": "none"}, "notes_on_the_results": {"notes": ["Aligned by the mean electrostatic potential, HSE06's valence-band top lies 0.69 eV below r²SCAN's, and its conduction-band bottom 0.43 eV above r²SCAN's, whose gap is 4.84 eV with the supercell's settings. These values leave out spin–orbit coupling, which hardly changes the ground state's gap. HSE06 can make a gap this wide too narrow, and both limits too hopeful. In our tests the limits were up to 0.7 eV too hopeful in main-group oxides and nitrides, and the gaps fell shortest in salts, while those of titanates and a tantalate were about right. The chemical potentials are bounded by the crystal's competing phases, calculated in our DFT code with r²SCAN at 0 K, and by O₂ at 1000 K and 1 bar, with free energies from CODATA and the NIST-JANAF tables. Any lower form of its own formula is ignored. These energies put the crystal 38 meV per atom above its competing phases of other formulas, so it is taken as level with them, which narrows the chemical potentials' range or fixes them.", "p-type limit: 1.91 eV, counted from the valence-band top into the gap. With the Fermi level there, the O vacancy (2+) costs nothing. This is with chemical potentials, counted from the elements at 0 K, of −9.21 eV for Hf, −9.03 eV for Zr and −1.10 eV for O, in equilibrium with O₂ gas at 1000 K and 1 bar, solid HfO₂ from the Materials Project and solid ZrO₂ from the Materials Project.", "In that growth, with the Fermi level at the valence-band top, the formation energies, in the order in which the donors would pin it, are −3.82 eV for the O vacancy (2+), −7.96 eV for Hf on O (6+), −7.48 eV for Zr on O (6+), −3.22 eV for interstitial Hf (4+), −3.79 eV for Hf on O (5+, spin 1/2), −3.58 eV for Zr on O (5+, spin 1/2), −2.85 eV for interstitial Zr (4+), 0.30 eV for Zr on O (4+), 0.36 eV for Hf on O (4+), 0.61 eV for interstitial Hf (3+, spin 1/2), 0.62 eV for interstitial Zr (3+, spin 1/2), 4.40 eV for Zr on O (3+, spin 1/2), 4.71 eV for Hf on O (3+, spin 1/2), 6.43 eV for O on Hf (2+, spin 1), 8.26 eV for O on Zr (2+), 8.31 eV for Zr on O (2+), 8.71 eV for Hf on O (2+), 7.44 eV for O on Zr (+, spin 1/2), 7.59 eV for O on Hf (+, spin 1/2), 12.88 eV for Zr on O (+, spin 1/2) and 13.44 eV for Hf on O (+, spin 1/2). Where a defect costs more at a greater charge, by these energies it never takes that charge with the Fermi level in the gap. Around the O vacancy (2+), its 2 nearest Hf (at first 2.06 Å away) move about 0.25 Å outwards, and its 2 nearest Zr (at first 2.40 Å away) move about 0.15 Å outwards.", "n-type limit: not settled, since the whole cell rearranged around O on Zr (6−), which might pin first. The structures that did settle put it at 0.62 eV or more, counted from the conduction-band bottom into the gap. With the Fermi level at that value, the Hf vacancy (5−, spin 1/2) costs nothing. This is with chemical potentials, counted from the elements at 0 K, of −0.57 eV for Hf, −0.39 eV for Zr and −5.42 eV for O, in equilibrium with solid HfO₂ from the Materials Project, solid ZrO₂ from the Materials Project and solid ZrO (structure by analogy). The limit depends on how stable solid ZrO really is, for which only a predicted structure was used.", "In that growth, with the Fermi level at the conduction-band bottom, the formation energies, in the order in which the acceptors would pin it, are −3.12 eV for the Hf vacancy (5−, spin 1/2), −2.40 eV for the Hf vacancy (4−), −2.26 eV for the Zr vacancy (4−), 1.26 eV for O on Hf (5−, spin 1/2), 3.30 eV for the Hf vacancy (3−, spin 1/2), 3.32 eV for the Zr vacancy (3−, spin 1/2), 4.48 eV for O on Hf (4−), 4.95 eV for O on Zr (4−), 8.00 eV for O on Zr (3−, spin 1/2), 8.16 eV for O on Hf (3−, spin 1/2), 11.95 eV for O on Zr (2−), 12.02 eV for O on Hf (2−), 16.11 eV for O on Zr (−, spin 1/2) and 16.15 eV for O on Hf (−, spin 1/2). For interstitial O (2−), a lower form of O on Hf (4−), O on Hf (6−), a lower form of O on Zr (4−) and Zr on O (2−) there is only a rough estimate from PBEsol, by which each would pin the Fermi level later. Around the Hf vacancy (5−, spin 1/2), its 8 nearest O (at first 2.06 to 2.39 Å away) move about 0.25 Å outwards.", "O on Hf (4+), O on Hf (3+), O on Zr (4+) and O on Zr (3+) are left out, since each doesn't hold that charge here, and takes electrons from the valence band or from distant atoms. Hf on O (2−), Hf on O (−), Zr on O (4−) and Zr on O (3−) are left out, since each doesn't hold that charge here, and gives electrons to the conduction band or to distant atoms. Whether a defect holds a charge was tested only in PBEsol or r²SCAN, so a state that is left out might be held with the Fermi level between r²SCAN's band edge and HSE06's. A hole or an electron in a wide orbital that is made of a band's own states is taken to move with that band's edge from r²SCAN to HSE06. The formation energies above include that change, which is 1.37 eV for O on Zr (2+), 0.69 eV for the Hf vacancy (3−, spin 1/2) and 0.69 eV for the Zr vacancy (3−, spin 1/2)."]}, "run_times": {"this_property": ["Our DFT code, r²SCAN single point (6 atoms, 150 k-points): 4 s on 4 vCPUs (AMD EPYC).", "Our DFT code, HSE06 single point with band energies (6 atoms, 72 k-points, bands at 2 k-points): 11 s on 16 vCPUs (AMD EPYC).", "Our DFT code, r²SCAN single point with band energies (6 atoms, 256 k-points, bands at 4 k-points): 5 s on 4 vCPUs (AMD EPYC).", "Our DFT code, r²SCAN DFPT Γ-point phonons, permittivity and Born charges with their ground state (6 atoms, 150 k-points, further k-points of its own for the field's response): 18 s on 4 vCPUs (AMD EPYC).", "pydefect, finite-size charge corrections, 113 runs: 2 to 3 s each on 4 vCPUs (AMD EPYC), summing to 4.1 min.", "Its runs, timed or not, include those on the perfect crystal, and any on an element, but not those behind its hull of competing phases."]}}